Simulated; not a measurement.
{"formula": "Zr3Rh2Cu", "space_group": "Cmmm", "property": "orbital make-up of the electronic states", "method": {"name": "r²SCAN, with Löwdin's projections of the states", "program": "our DFT code", "known_error": "In our tests on 61 crystals, our DFT code and VASP agreed within 0.05 eV on a centre and 1 point on a share nine times in ten, but another choice of orbitals often changes a share by 10 to 60% of itself, and typically moves a centre by 0.1 eV, or by 0.3 for an early metal's d and 0.7 for a metal's p."}, "notes": ["Our DFT code projects the states on free atoms' orbitals, made orthogonal by Löwdin's method, and our own script averages over energy, so counts and shares are approximate.", "A shell's centre is the mean energy of the middle 80% of its filled states, over all its element's atoms, and its marks are the means around their 10% and 90% points. Its count includes its share of the bonds, so a formally empty shell has one too.", "Energies are from the Fermi level, and states are counted down to −12 eV, or −17 for Zr 4d. A shell may have gaps between its marks, so its centre is a mean and needn't be a level. Weight in a distant band can pull a mark far out, and the centre too.", "Densities of states are of both spins, and are converged to about 5%, except beside narrow peaks and in dips. Those at the Fermi level are averaged over about 0.1 eV, so beside a steep edge they take in its tail.", "The rest of the states lies in shells that aren't named, such as most elements' outer s, or in no orbital, as between the atoms. Most metals' empty p shells aren't projected on, so their neighbours' counts and shares take in part of that weight."], "structure": {"cell": {"a": 4.575, "b": 13.891, "c": 3.31}, "sites": [["Zr", "2a", 0, 0, 0], ["Zr", "4i", 0, 0.3349, 0], ["Rh", "4j", 0, 0.1675, 0.5], ["Cu", "2c", 0.5, 0, 0.5]], "relaxed_in": "r²SCAN", "starting_structure": "a calculated one from the Alexandria database"}, "values": {"filled_shells": {"Zr 4d": {"electrons_per_atom": 3.0, "centre_eV": -2.65, "lower_mark_eV": -4.6, "upper_mark_eV": -0.4}, "Rh 4d": {"electrons_per_atom": 8.3, "centre_eV": -3.24, "lower_mark_eV": -4.4, "upper_mark_eV": -1.7}, "Cu 3d": {"electrons_per_atom": 9.7, "centre_eV": -3.4, "lower_mark_eV": -4.1, "upper_mark_eV": -2.3}}, "states_at_the_fermi_level_per_eV_per_atom": 0.73, "mean_states_per_eV_per_atom_in_ranges_from_the_fermi_level": {"−1.5 to 0 eV": 0.62, "−0.3 to 0 eV": 0.72, "0 to 0.3 eV": 0.83, "0 to 1.5 eV": 1.12}, "shares_at_the_fermi_level_percent": {"Zr 4d": 58, "Rh 4d": 24, "Cu 3d": 3, "the rest": 15}, "states_at_the_fermi_level_per_eV_per_atom_of_its_element": {"Zr 4d": 0.85, "Rh 4d": 0.52, "Cu 3d": 0.12}}, "ground_state": {"method": "r²SCAN", "program": "our DFT code", "energy_above_hull_meV_per_atom": 57, "magnetic_order": "none"}, "notes_on_the_results": {"notes": ["Within 1.5 eV of the Fermi level the density of states, per eV and atom and averaged over about 0.1 eV, is highest (1.46) at +1.15 eV. Within 1.5 eV of the Fermi level it is lowest (0.45) at the lower end of that range."]}, "run_times": {"this_property": ["Our DFT code, r²SCAN single point with density of states (6 atoms, 704 k-points, 4,500-point k-mesh for the density of states): 22 s on 16 vCPUs (AMD EPYC)."]}}